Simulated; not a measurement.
{"formula": "Pb2TmPaS6", "space_group": "R3", "property": "band gap", "method": {"name": "HSE06, without phonons or spin–orbit coupling, but for the values that name the coupling", "program": "our DFT code", "known_error": "In our three tests on gaps that end in an empty f level, HSE06 without spin–orbit coupling lay 0 to 1.1 eV above the measured optical gap."}, "notes": ["HSE06's band edges were sought on its k-mesh, at points where the ground state's bands lie at or near their edges, and where its own levels pointed to a narrower gap. So a place that symmetry doesn't fix is usually taken from those bands, and is only rough.", "Real 4f levels can lie within the gap, and absorb light below it.", "Coordinates of k are in the reciprocal axes of the conventional cell.", "The remaining notes are on the crystal's structure and ground state.", "Few compounds of Pa have been made, so a missing competing phase is likelier than usual.", "Tm is calculated as trivalent, with its 4f electrons held in the core, so their moment and levels are left out. Its PAW file is pslibrary's, regenerated with an added f projector that was set by agreement with VASP.", "Tm's empty 4f level may really lie below the conduction band, and narrow the gap.", "The ground state's values with spin–orbit coupling are our DFT code's without it, plus the changes that VASP finds in r²SCAN, since our DFT code can't add it with our PAW files that hold 4f electrons in the core."], "caution": "The crystal's structure or ground state is in some doubt; see the notes after the results.", "structure": {"cell": {"a": 7.139, "c": 17.954}, "sites": [["Pb", "3a", 0, 0, 0], ["Pb", "3a", 0, 0, 0.4975], ["Tm", "3a", 0, 0, 0.2097], ["Pa", "3a", 0, 0, 0.7077], ["S", "9b", 0.0701, 0.3436, 0.7834], ["S", "9b", 0.0694, 0.718, 0.2834]], "relaxed_in": "r²SCAN+rVV10", "starting_structure": "a calculated one from the Alexandria database"}, "values": {"band_gap_eV": 2.61, "gap_type": "indirect", "valence_top_at": "near k = (0.11, 0.14, 0.07)", "conduction_bottom_at": "zone-boundary point k = (0.5, 0, 0.5)", "least_direct_gap_eV": 2.84, "least_direct_gap_at": "near k = (0.11, 0.14, 0.07)", "band_gap_with_spin_orbit_eV": 2.32, "least_direct_gap_with_spin_orbit_eV": 2.58}, "ground_state": {"method": "r²SCAN+rVV10", "program": "our DFT code", "energy_above_hull_meV_per_atom": 29, "band_gap_eV": 1.8, "band_gap_with_spin_orbit_eV": 1.51, "magnetic_order_without_4f_moments": "none"}, "notes_on_the_results": {"notes": ["The gap with spin–orbit coupling is HSE06's, less the 0.29 eV that the coupling takes from the gap in VASP's r²SCAN on this structure. That is only an estimate, and may be too wide, since VASP's band edges weren't searched for. The least direct gap with it is estimated in the same way. The coupling can't be added in our DFT code, since our PAW files with 4f electrons in the core are only scalar-relativistic.", "The remaining notes are on the crystal's structure and ground state.", "The ground state's band edges weren't searched for again with spin–orbit coupling, so its gap with that may be too wide."]}, "run_times": {"this_property": ["Our DFT code, HSE06 single point with band energies (10 atoms, 50 k-points, bands at 5 k-points): 82 s on 16 vCPUs (AMD EPYC)."]}}